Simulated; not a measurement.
{"formula": "ZrSiO4", "space_group": "I4_1/amd", "property": "a dopant's or impurity's charge states, levels and formation energy", "of": {"defect": "Cd on Si's site"}, "series": ["Guests on Si's site in ZrSiO4 (I4_1/amd)", "Cd on Si's site in different crystals"], "results": {"r²SCAN": {"method": {"name": "r²SCAN supercell at one k-point, searched from several starting structures in PBEsol, corrected for its size, and set against HSE06's band edges, with the energies of the states that are stable or nearly so from a larger supercell of 252 atoms", "program": "VASP 6.6.1 for the supercells and the alignment of the band edges, and our DFT code for the host's permittivities, gap in HSE06 and competing phases, with our own scripts for the search, the relaxations and the size correction", "known_error": "As it's run here, against 16 measured levels of s and p elements on a site (12 in Si or Ge), this method was 0.09 eV off on average, or 7% of the gap (34% at worst), where guessing mid-gap is 31% off. That passed our mark. It gave no value for 2 more. The tests of the method as it's run here weren't blind: the calculation, and our rules for which values count, were refined after results on those cases had been seen, though nothing was fitted to them. Formation energies were checked only for 8 interstitial 3d metals in Si, and were 0.43 eV (16%) from measured ones on average, and mostly too low.", "formation_energies": "They are VASP's, all lowered by 0.22 eV, which is our DFT code's difference from it on single points at a charge of −2, each with its own elements. That is because VASP's PAW files here are lighter."}, "values": {"host_band_gap_in_HSE06_eV": 6.45, "stable_charges": [2, 1, -1, -2], "further_charges_may_be_stable": true, "transition_levels": [{"charges": "+2/+1", "above_valence_band_eV": 0.88, "below_conduction_band_eV": 5.57}, {"charges": "+1/-1", "above_valence_band_eV": 1.84, "below_conduction_band_eV": 4.61}, {"charges": "-1/-2", "above_valence_band_eV": 2.17, "below_conduction_band_eV": 4.28}], "formation_energy_with_fermi_level_at_valence_band_top_eV": {"+2": 3.11, "+1": 3.99, "0": 6.13, "-1": 7.67, "-2": 9.83}, "formation_energy_with_fermi_level_in_mid_gap_eV": 3.38, "growth_for_these_energies": {"favours_the_defect": "most", "chemical_potentials_from_elements_at_0_K_eV": {"Cd": -1.51, "Si": -7.11}, "in_equilibrium_with": ["O₂ gas at 1000 K and 1 bar", "solid Cd₂SiO₄ from the Materials Project", "solid ZrO₂ from the Materials Project"]}, "unpaired_electrons": {"+2": 0, "+1": 1, "-1": 1, "-2": 0}, "capture_of_a_carrier": {"charge_before": -1, "captures": "electron", "zero_phonon_line_eV": 4.28, "relaxation_energy_eV": 0.63, "mean_phonon_energy_meV": 76, "huang_rhys_factor": 8.3, "classical_barrier_to_nonradiative_capture_eV": 5.34, "emission_peak_if_radiative_eV": 3.66, "emission_width_at_300_K_eV": 0.54}}, "bader_charges": {"method": "Bader's partition of r²SCAN's density in our DFT code, on VASP's structures and spins, in units of e. They are usually much smaller than formal charges.", "by_the_cell's_charge": {"+3": {"guest": 1.28, "atom_that_it_replaces": 3.32, "nearest_neighbours": [{"element": "O", "count": 4, "mean_charge": -1.17, "in_the_perfect_crystal": -1.52}]}, "+2": {"guest": 1.27, "atom_that_it_replaces": 3.32, "nearest_neighbours": [{"element": "O", "count": 4, "mean_charge": -1.24, "in_the_perfect_crystal": -1.52}]}, "+1": {"guest": 1.27, "atom_that_it_replaces": 3.32, "nearest_neighbours": [{"element": "O", "count": 4, "mean_charge": -1.36, "in_the_perfect_crystal": -1.52}]}, "−1": {"guest": 1.4, "atom_that_it_replaces": 3.32, "nearest_neighbours": [{"element": "O", "count": 4, "mean_charge": -1.16, "in_the_perfect_crystal": -1.52}]}, "−2": {"guest": 1.28, "atom_that_it_replaces": 3.32, "nearest_neighbours": [{"element": "O", "count": 4, "mean_charge": -1.24, "in_the_perfect_crystal": -1.52}]}}}, "second_code": {"method": "Our DFT code repeated the stable states in r²SCAN as single points on VASP's structures and spins, with its own PAW files and its own energies of the elements. It then searched each for a lower electronic state, with the spin free and the atoms held. The structures, the band edges, any change in a larger supercell and any hydrogen-like estimate are taken from the first calculation, so those aren't checked.", "levels_above_valence_band": {"(+2/+1)": {"VASP_eV": 0.88, "dft_eV": 0.88, "difference_as_percent_of_the_gap": 0.0}, "(+1/−1)": {"VASP_eV": 1.84, "dft_eV": 1.84, "difference_as_percent_of_the_gap": 0.0}, "(−1/−2)": {"VASP_eV": 2.17, "dft_eV": 2.15, "difference_as_percent_of_the_gap": -0.3}}, "formation_energy_from_the_elements_in_mid_gap": {"VASP_eV": 9.21, "dft_eV": 8.98, "difference_as_percent": -2.4}, "search_by_charge": {"+3": "It found no state more than 0.05 eV lower.", "+2": "It found no state more than 0.05 eV lower.", "+1": "It found no state more than 0.05 eV lower.", "−1": "It found no state more than 0.05 eV lower.", "−2": "It found no state more than 0.05 eV lower."}}, "g0w0": {"method": "Our DFT code ran G₀W₀ from r²SCAN, without spin–orbit coupling, on the host's own cell, with a k-mesh of 3×3×3, and on the defect's closed shells, with the supercell's 96 sites and one k-point. A closed shell's quasiparticle gives the level with the atoms held, and our own code corrects that for the cell's size, taking its charge as a point. VASP's energy of the relaxation that follows is added where an electron leaves, and subtracted where one arrives. A level that takes several electrons at once is the mean of its steps. These levels weren't converged in the cell's size or checked against measurements, and a d or f level can depend strongly on the functional from which G₀W₀ starts.", "host's_gap_eV": 7.19, "levels": {"(+2/+1)": {"r²SCAN's_level_as_percent_of_HSE06's_gap": 14, "G₀W₀'s_level_above_its_valence_band_eV": 1.29, "as_percent_of_its_gap": 18, "steps": [{"from_charge": 2, "to_charge": 1, "G₀W₀'s_level_with_the_atoms_held_eV": 4.5, "r²SCAN's_relaxation_energy_eV": 3.12, "change_in_a_larger_supercell_eV": -0.09}]}, "(−1/−2)": {"r²SCAN's_level_as_percent_of_HSE06's_gap": 34, "G₀W₀'s_level_above_its_valence_band_eV": 2.09, "as_percent_of_its_gap": 29, "steps": [{"from_charge": -2, "to_charge": -1, "G₀W₀'s_level_with_the_atoms_held_eV": 1.53, "r²SCAN's_relaxation_energy_eV": 0.6, "change_in_a_larger_supercell_eV": -0.03}]}}}}, "HSE06": {"method": {"name": "HSE06 supercell at one k-point, with the atoms relaxed from where r²SCAN left them after a search in PBEsol, and also from where the other hybrid did, and corrected for its size, with r²SCAN's changes of energy in a larger supercell of 252 atoms", "program": "Our DFT code, after the semilocal runs in VASP 6.6.1, with our own scripts for the search, the relaxations and the size correction", "known_error": "As it's run here, against 18 measured levels of s and p elements on a site (13 in Si or Ge), this method was 0.08 eV off on average, or 9% of the gap (36% at worst), and mostly too high, where guessing mid-gap is 32% off. That passed our mark. The tests of the method as it's run here weren't blind: the calculation, and our rules for which values count, were refined after results on those cases had been seen, though nothing was fitted to them."}, "values": {"host_band_gap_eV": 6.46, "stable_charges": [2, 1, -2], "further_charges_may_be_stable": true, "transition_levels": [{"charges": "+2/+1", "above_valence_band_eV": 0.84, "below_conduction_band_eV": 5.62}, {"charges": "+1/-2", "above_valence_band_eV": 1.98, "below_conduction_band_eV": 4.48}]}}, "DD-RSH-CAM": {"method": {"name": "DD-RSH-CAM supercell at one k-point, with the atoms relaxed from where r²SCAN left them after a search in PBEsol, and also from where the other hybrid did, and corrected for its size, with r²SCAN's changes of energy in a larger supercell of 252 atoms", "program": "Our DFT code, after the semilocal runs in VASP 6.6.1, with our own scripts for the search, the relaxations and the size correction", "known_error": "As it's run here, against 16 measured levels of s and p elements on a site (13 in Si or Ge), this method was 0.10 eV off on average, or 10% of the gap (42% at worst), and mostly too high, where guessing mid-gap is 31% off. That passed our mark. It gave no value for 2 more. The tests of the method as it's run here weren't blind: the calculation, and our rules for which values count, were refined after results on those cases had been seen, though nothing was fitted to them."}, "values": {"host_band_gap_eV": 8.0, "stable_charges": null, "transition_levels": [{"charges": "+1/-2", "above_valence_band_eV": 2.95, "below_conduction_band_eV": 5.05}]}}}, "formation_energy_from_the_elements_in_mid_gap": {"about": "The guest comes from its element at 0 K, and any atom that it replaces returns to its own, so no compound limits their chemical potentials. The Fermi level is in the middle of HSE06's gap, and each method has its own lowest charge there. The elements have r²SCAN's structures and magnetic orders in each method, but for weak moments and moves worth under 0.05 eV, and any change that r²SCAN found in a larger supercell is added in each. Unless it's noted otherwise, the r²SCAN and rev-vdW-DF2 values are VASP's, shifted by our DFT code's difference from it on single points in r²SCAN. The HSE06 value comes from the same code and supercells as its levels, with no dispersion forces. The rev-vdW-DF2 value comes from single points in VASP on r²SCAN's structures and spins, at each charge within 0.5 eV of the lowest in r²SCAN. HSE06's and rev-vdW-DF2's formation energies haven't been checked against measurements. The shift of VASP's values is 0.22 eV downwards.", "r²SCAN": {"program": "VASP, shifted towards our DFT code", "charge": -2, "energy_eV": 8.98}, "HSE06": {"program": "our DFT code", "charge": -2, "energy_eV": 9.02, "by_charge_with_fermi_level_at_valence_band_top_eV": {"+2": 8.71, "+1": 9.55, "−2": 15.48}}, "rev-vdW-DF2": {"program": "VASP, shifted towards our DFT code", "charge": -2, "energy_eV": 8.76}, "agreement": {"on_the_sign": "they agree", "spread_eV": 0.26, "spread_as_percent_of_the_mean_size": 3}}, "explaining_quantities": {"about": "These are for the first supercell, and the charges that came out stable, except those whose energy is only an estimate. Each functional relaxes from the last one's structure, and stops once it's predicted to gain under 8 meV more (16 in r²SCAN, after its first step), so distances may be a few hundredths of an Å off its own minimum, or still the last one's. One k-point can split bonds that should be equal, by as much as 6% for a soft centre in a narrow gap, and so a splitting of that size doesn't show a real distortion. A guest's move off its site may be false too. Orbitals are Kohn–Sham ones at the supercell's one k-point, which misses the band edges, and count from that functional's own valence-band top with no correction for the cell's charge, so they aren't transition levels. The nearest atoms needn't all be bonded.", "host_band_edges_on_r²SCAN's_structure_with_the_mean_potentials_aligned": {"r²SCAN": {"valence_band_top_eV": 0.0, "conduction_band_bottom_eV": 5.23}, "HSE06": {"valence_band_top_eV": -0.82, "conduction_band_bottom_eV": 5.63}}, "host_static_permittivity_in_r²SCAN_principal_values": [11.9, 12.6, 12.6], "r²SCAN": {"moments_and_shares": "within VASP's atomic spheres", "nearest_atoms_of_the_replaced_atom_Å": {"O": [1.62, 1.62, 1.62, 1.62]}, "by_charge": {"+3": {"is_settled": false, "nearest_atoms_Å": {"O": [2.05, 2.12, 2.16, 2.19]}, "guest_off_its_site_Å": 1.78, "largest_move_of_a_host_atom_Å": 1.42, "the_cell's_moment_μB": 1, "moment_on_the_guest_μB": 0.02, "highest_filled_orbital": {"eV": 0.0, "percent_on_the_guest": 2}, "lowest_empty_orbital": {"eV": 0.54, "percent_on_the_guest": 4}}, "+2": {"nearest_atoms_Å": {"O": [2.04, 2.08, 2.2, 2.23]}, "guest_off_its_site_Å": 1.67, "largest_move_of_a_host_atom_Å": 1.6, "the_cell's_moment_μB": 0, "highest_filled_orbital": {"eV": 0.42, "percent_on_the_guest": 4}, "lowest_empty_orbital": {"eV": 2.83, "percent_on_the_guest": 1}}, "+1": {"nearest_atoms_Å": {"O": [2.01, 2.01, 2.33, 2.35]}, "guest_off_its_site_Å": 1.38, "largest_move_of_a_host_atom_Å": 1.28, "the_cell's_moment_μB": 1, "moment_on_the_guest_μB": 0.0, "highest_filled_orbital": {"eV": 0.84, "percent_on_the_guest": 2}, "lowest_empty_orbital": {"eV": 2.32, "percent_on_the_guest": 1}}, "-1": {"nearest_atoms_Å": {"O": [1.95, 1.95, 2.13, 2.13]}, "guest_off_its_site_Å": 0.56, "largest_move_of_a_host_atom_Å": 0.58, "the_cell's_moment_μB": 1, "moment_on_the_guest_μB": 0.14, "highest_filled_orbital": {"eV": 0.39, "percent_on_the_guest": 18}, "lowest_empty_orbital": {"eV": 1.0, "percent_on_the_guest": 20}}, "-2": {"nearest_atoms_Å": {"O": [1.97, 1.97, 2.16, 2.16]}, "guest_off_its_site_Å": 0.53, "the_cell's_moment_μB": 0, "highest_filled_orbital": {"eV": 1.0, "percent_on_the_guest": 22}, "lowest_empty_orbital": {"eV": 5.26, "percent_on_the_guest": 0}}}}, "HSE06": {"moments_and_shares": "Hirshfeld's and Voronoi's, in our DFT code", "nearest_atoms_of_the_replaced_atom_Å": {"O": [1.62, 1.62, 1.62, 1.62]}, "by_charge": {"+3": {"is_settled": false, "nearest_atoms_Å": {"O": [2.03, 2.11, 2.14, 2.17]}, "guest_off_its_site_Å": 1.79, "largest_move_of_a_host_atom_Å": 1.42, "the_cell's_moment_μB": 1, "moment_on_the_guest_μB": 0.02, "highest_filled_orbital": {"eV": 0.05, "percent_on_the_guest": 2}, "lowest_empty_orbital": {"eV": 2.15, "percent_on_the_guest": 2}}, "+2": {"nearest_atoms_Å": {"O": [2.02, 2.07, 2.18, 2.21]}, "guest_off_its_site_Å": 1.7, "largest_move_of_a_host_atom_Å": 1.54, "the_cell's_moment_μB": 0, "highest_filled_orbital": {"eV": 0.72, "percent_on_the_guest": 3}, "lowest_empty_orbital": {"eV": 5.18, "percent_on_the_guest": 2}}, "+1": {"nearest_atoms_Å": {"O": [1.98, 1.98, 2.31, 2.33]}, "guest_off_its_site_Å": 1.39, "largest_move_of_a_host_atom_Å": 1.36, "the_cell's_moment_μB": 1, "moment_on_the_guest_μB": 0.01, "highest_filled_orbital": {"eV": 0.95, "percent_on_the_guest": 2}, "lowest_empty_orbital": {"eV": 4.13, "percent_on_the_guest": 1}}, "-2": {"nearest_atoms_Å": {"O": [2.0, 2.0, 2.01, 2.01]}, "guest_off_its_site_Å": 0.02, "largest_move_of_a_host_atom_Å": 0.42, "the_cell's_moment_μB": 0, "highest_filled_orbital": {"eV": 0.74, "percent_on_the_guest": 16}, "lowest_empty_orbital": {"eV": 6.5, "percent_on_the_guest": 0}}}}, "DD-RSH-CAM": {"moments_and_shares": "Hirshfeld's and Voronoi's, in our DFT code", "nearest_atoms_of_the_replaced_atom_Å": {"O": [1.62, 1.62, 1.62, 1.62]}, "by_charge": {"+3": {"is_settled": false, "nearest_atoms_Å": {"O": [2.01, 2.11, 2.12, 2.15]}, "guest_off_its_site_Å": 1.79, "largest_move_of_a_host_atom_Å": 1.43, "the_cell's_moment_μB": 1, "moment_on_the_guest_μB": 0.01, "highest_filled_orbital": {"eV": 0.07, "percent_on_the_guest": 3}, "lowest_empty_orbital": {"eV": 4.13, "percent_on_the_guest": 2}}, "+1": {"is_settled": false, "nearest_atoms_Å": {"O": [1.97, 1.98, 2.3, 2.32]}, "guest_off_its_site_Å": 1.4, "largest_move_of_a_host_atom_Å": 1.43, "the_cell's_moment_μB": 1, "moment_on_the_guest_μB": 0.0, "highest_filled_orbital": {"eV": 0.89, "percent_on_the_guest": 2}, "lowest_empty_orbital": {"eV": 6.3, "percent_on_the_guest": 1}}, "-2": {"is_settled": false, "nearest_atoms_Å": {"O": [2.01, 2.01, 2.01, 2.02]}, "guest_off_its_site_Å": 0.02, "largest_move_of_a_host_atom_Å": 0.44, "the_cell's_moment_μB": 0, "highest_filled_orbital": {"eV": 0.71, "percent_on_the_guest": 13}, "lowest_empty_orbital": {"eV": 8.02, "percent_on_the_guest": 0}}}}}, "structure": {"host": {"relaxed_in": "r²SCAN", "relaxed_by": "our DFT code", "origin_choice": 2, "cell": {"a": 6.623, "c": 5.988}, "sites": [["Zr", "4a", 0, 0.75, 0.125], ["Si", "4b", 0, 0.25, 0.375], ["O", "16h", 0, 0.066, 0.1958]], "starting_structure": "a measured one from the Crystallography Open Database"}, "defect_in_r²SCAN": {"supercell_vectors_Å": [[6.623, -6.623, 5.988], [6.623, 6.623, 5.988], [-6.623, -6.623, 5.988]], "the_16_nearest_atoms_from_the_guest_by_charge_Å": {"+3, not settled": [["O", 0.11, -1.56, 1.32], ["O", -1.7, -0.65, -1.08], ["O", -0.05, 2.12, 0.4], ["O", 2.14, -0.05, -0.44], ["O", -2.15, -1.73, -0.29], ["O", 0.72, -1.28, -2.39], ["O", -1.21, 0.79, 2.46], ["O", 0.81, 1.99, -1.89], ["Si", 2.09, -1.33, -1.48], ["Si", -1.29, 2.1, 1.51], ["O", 2.04, 0.81, 1.9], ["O", -2.45, -1.3, 0.93], ["Zr", 2.15, -1.37, 1.63], ["Zr", -1.31, 2.28, -1.54], ["Zr", 2.19, 2.13, 0.01], ["O", -2.45, 2.06, 0.38]], "+2": [["O", 0.15, -1.46, 1.42], ["O", -1.72, -0.06, -1.17], ["O", 2.17, 0.08, -0.36], ["O", -0.05, 2.18, 0.48], ["O", -2.21, -1.32, -0.27], ["O", 0.75, -1.15, -2.3], ["Si", 2.12, -1.2, -1.41], ["O", -2.46, -0.99, 1.03], ["O", 0.82, 2.13, -1.82], ["O", -1.21, 0.95, 2.58], ["Si", -1.27, 2.22, 1.59], ["O", 2.06, 0.94, 1.99], ["Zr", 2.16, -1.23, 1.72], ["Zr", -1.33, 2.32, -1.46], ["Zr", 2.17, 2.25, 0.08], ["O", 2.16, -2.38, -0.32]], "+1": [["O", -1.36, 0.4, -1.42], ["O", 0.4, -1.32, 1.46], ["O", 2.28, 0.25, -0.38], ["O", 0.2, 2.3, 0.43], ["O", -1.79, -1.77, -0.12], ["O", -2.22, -1.26, 1.05], ["O", 1.0, -0.99, -2.41], ["O", -1.02, 1.07, 2.49], ["Si", 2.33, -1.0, -1.45], ["Si", -1.04, 2.36, 1.51], ["Zr", 2.38, -1.03, 1.69], ["Zr", -1.08, 2.42, -1.61], ["O", 1.07, 2.35, -1.88], ["O", 2.33, 1.12, 1.96], ["O", 2.36, -2.2, -0.37], ["O", -2.24, 2.41, 0.43]], "-1": [["O", -0.76, 1.01, -1.48], ["O", 1.01, -0.76, 1.48], ["O", -0.35, -1.64, -1.32], ["O", -1.64, -0.35, 1.32], ["O", 0.79, 2.8, 0.39], ["O", 2.8, 0.79, -0.39], ["O", -0.35, 1.69, 2.57], ["O", 1.69, -0.35, -2.57], ["Zr", -0.44, -0.4, -3.06], ["Zr", -0.4, -0.44, 3.06], ["Si", -0.41, 2.9, 1.49], ["Si", 2.9, -0.41, -1.49], ["O", 2.93, -1.63, -0.43], ["O", -1.63, 2.93, 0.43], ["Zr", -0.42, 2.99, -1.59], ["Zr", 2.99, -0.42, 1.59]], "-2": [["O", 1.04, -0.74, 1.5], ["O", -0.74, 1.05, -1.49], ["O", -0.39, -1.65, -1.34], ["O", -1.65, -0.4, 1.33], ["O", 2.85, 0.82, -0.39], ["O", 0.82, 2.85, 0.39], ["Zr", -0.37, -0.43, 3.03], ["Zr", -0.43, -0.37, -3.04], ["O", -0.34, 1.71, 2.56], ["O", 1.7, -0.33, -2.56], ["Si", 2.91, -0.38, -1.48], ["Si", -0.39, 2.92, 1.48], ["O", 2.93, -1.62, -0.44], ["O", -1.62, 2.94, 0.44], ["Zr", 2.97, -0.4, 1.62], ["Zr", -0.4, 2.97, -1.62]]}}}, "notes": {"on all the methods": ["Charges from +3 to −4 were calculated, in a supercell of 96 atoms whose images lie 11.1 Å apart. There, at one mean-value k-point, away from Γ, VASP relaxed 110 defect structures with PBEsol, and then, with r²SCAN, the best at each charge that the defect held. A relaxation stops, often at its first step in the second functional, once it is predicted to gain under 4 meV more in the first or 8 meV in the second (16 after its first step), and that gain is counted. One that runs out of steps may have up to 50 meV left. The size correction (after Kumagai and Oba) uses a static permittivity of 11.9 to 12.6 by axis. Of the structures in PBEsol, 64 began from random distortions, at charges of +3, +2, +1, 0, −1 and −2, and 23 of these came to no usable end. Where PBEsol left other forms near the best there, the lowest few were relaxed in r²SCAN too. Last, seven in PBEsol began from the best structure of a nearby charge. That stage found no clearly lower state that is counted. Since the first supercell's size can decide between close structures, one more of them, at a charge of −2, was relaxed in r²SCAN in a larger one too. No clearly lower state came of that.", "Only the nearest neighbours are listed, so longer bonds may be left out.", "Every value leaves out spin–orbit coupling, which in r²SCAN hardly changes the host's gap.", "The host was relaxed with its symmetry kept. On a coarser k-mesh that both codes took, VASP's gap with the supercell's PAW files differs from our DFT code's in HSE06 by +0.007 eV (+0.1%), and in DD-RSH-CAM by +0.024 eV (+0.3%).", "DD-RSH-CAM's share of exact exchange comes from the electronic permittivity in r²SCAN, and wasn't made self-consistent. Fitted to the screening in the random-phase approximation on r²SCAN's bands, its inverse range is 1.47 Å⁻¹.", "The search can still miss a lower structure. In 91 settled defects of a random sample, twelve further random starting structures at each charge that they held lowered the least energy at some Fermi level by over 0.1 eV in 11, in r²SCAN's first supercell. The median of those falls was 0.4 eV (17% of the gap), and the largest 1.9 eV. Counting unstable charges too, 27 of 424 states fell by over 0.1 eV. This record's values include no such further random structures.", "To scale any error here, 0.1 eV is 1.6% of this crystal's gap in HSE06. The tests and other runs of ours that the methods' notes cite mostly used earlier builds of the programs."], "on r²SCAN": ["Aligned by the mean electrostatic potential, HSE06's valence-band top lies 0.82 eV below r²SCAN's, and its conduction-band bottom 0.40 eV above r²SCAN's, whose gap is 5.23 eV with the supercell's settings. Unless it is said below, a deep level stays put while those edges move, so its depth changes by that edge's shift.", "With r²SCAN, VASP also relaxed the states that are stable or nearly so in a larger supercell, of 252 atoms whose images lie 14.5 Å apart, and corrected them likewise. That changed their energies by +0.02 eV at +3, −0.04 eV at +2, −0.13 eV at +1, −0.05 eV at 0, +0.01 eV at −1, 0.00 eV at −1 with the hole trapped and −0.02 eV at −2. The results include those changes, while the structures and the relaxation that follows a capture are the first cell's. Any other charge takes the change of the nearest one that was repeated without a trapped carrier. Counting from the valence-band top, the first cell alone gave (+3/+2) at 0.76 eV; (+2/+1) at 0.97 eV; (+1/−1) at 1.77 eV; (−1/−2) at 2.20 eV. Not all of that is settled.", "The level (+1/−1) takes more than one electron at once (negative U), and there the charge 0 lies 0.30 eV higher.", "At a charge of −2, it has 4 O at 1.97 to 2.16 Å, where Si had 4 O at 1.62 Å, and lies 0.5 Å off the site. At a charge of −1, with one unpaired electron and 80% of the atoms' spin on four O and one Cd, it has 4 O at 1.95 to 2.13 Å, where Si had 4 O at 1.62 Å, and lies 0.6 Å off the site. At a charge of +1, with one unpaired electron and 89% of the atoms' spin on two O, it has 4 O at 2.01 to 2.35 Å, where Si had 4 O at 1.62 Å (of which 2 O are now 2.52 to 2.76 Å away), and lies 1.4 Å off the site, and one O atom has moved 1.3 Å off its site, and two O have formed a bond of 1.35 Å. At a charge of +2, it has 4 O at 2.04 to 2.23 Å, where Si had 4 O at 1.62 Å (of which 2 O are now 2.58 to 2.85 Å away), and lies 1.7 Å off the site, and one O atom has moved 1.6 Å off its site, and two O have formed a bond of 1.37 Å. At a charge of +3, with one unpaired electron and 74% of the atoms' spin on three O, it has 4 O at 2.05 to 2.19 Å, where Si had 4 O at 1.62 Å (of which 2 O are now 2.78 to 2.92 Å away), and lies 1.8 Å off the site, and one O atom has moved 1.4 Å off its site, and two O have formed a bond of 1.33 Å.", "At a charge of −1 the defect can capture an electron from the conduction-band bottom, which frees 4.28 eV. The atoms then move, by 1.2 amu^½ Å in mass-weighted distance, and give 0.63 eV to phonons, so the emission peaks at 3.66 eV. Of that relaxation, 0.32 eV is the correction for the cell's size, mostly for the ions' polarisation beyond it. The motion and its forces are only those within the cell. By the forces that set off that motion, the phonons' mean energy is 76 meV, and so the Huang–Rhys factor is 8.3. That makes the band 0.51 eV wide at half its height in the cold, and 0.54 eV at 300 K. The two states' parabolas cross 5.3 eV up, which is the classical barrier to capture without light. Any error in HSE06's gap passes into these energies. Stiff modes rule the phonons' mean energy, so the Huang–Rhys factor is a lower bound. The electron is taken from its band's edge, though by this method it first traps itself in this crystal, by 0.57 eV, which would lower the zero-phonon line by as much. In our tests of an earlier version of this method in GaN, emission peaks were 0.15 to 0.9 eV too low, or 4 to 26% of its gap.", "The search stops at a charge of +3, though the defect may have more electrons to lose. So a level may be missing, and the formation energy too high where the Fermi level is low. Runs beyond it were made, but some didn't settle or moved atoms too far out for this cell.", "At a charge of +3 the last hole lies on the host, is repelled by the defect, and is bound by less than the valence-band top moves from r²SCAN to HSE06, so that charge isn't counted. Whether a charge more positive than +2 is stable isn't known, since that turns on an energy that this method can't give.", "These numbers aren't settled, and are only for information. With the Fermi level at the valence-band top, the formation energy came out at 2.41 eV at a charge of +3. Counted from the valence-band top, the runs put the level (+3/+2) at 0.70 eV.", "O₂ is taken as no richer than at 1000 K and 1 bar, and all else is at 0 K. With the Fermi level less than 1.53 eV below the conduction-band bottom its energy is below zero, so it would form until it had pushed the Fermi level back.", "The supercell's shape and volume were held, and the strain around this Cd reaches its images, so the formation energies may be too high or too low.", "HSE06 often makes so wide a gap too narrow, by a few tenths of an eV or, in the widest, by over 2 eV, so levels may lie further from one edge or both than is given, and one just inside the true gap may be missed. The edges' error also passes into the formation energies of charged states, and of those with a shallow or localised carrier.", "The chemical potentials rest on energies at 0 K in r²SCAN, by our DFT code, of the elements, the host and any competing phases, each relaxed within its symmetry and searched for lower magnetic states in small cells. Those phases were picked from lists of known and predicted crystals by earlier calculations and learned potentials' estimates, so one may have been missed. Unmeasured cells that seem to be only the host with a little of the guest weren't counted.", "Between the charges +3 and +2 this Cd's Bader charge changes by only 0.01 e, so the carriers that make that difference probably lie mostly on the host's atoms.", "Between the charges +2 and +1 this Cd's Bader charge changes by only 0.01 e, so the carriers that make that difference probably lie mostly on the host's atoms.", "Between the charges +1 and −1 this Cd's Bader charge changes by only 0.13 e, so the carriers that make that difference probably lie mostly on the host's atoms.", "This Cd has no valence electron left to give once the defect's charge is −2, so at +2 the further holes are on the host's atoms."], "on HSE06": ["Our DFT code then relaxed the perfect cell and eleven of the defect's structures in HSE06, on the same lattice. The perfect cell's atoms moved by up to 0.01 Å, which gained 0.01 eV, and the defect's structures were given the same moves beforehand. The valence-band top and the gap of 6.46 eV are HSE06's by our DFT code for the crystal's own cell, whose atoms were relaxed likewise, but on a k-mesh and with its symmetry kept. That widened the gap by 0.01 eV.", "A charge of +3 isn't counted, since in r²SCAN the last carrier at +3 lies on the host, and is repelled by the defect.", "At each structure's end our DFT code searched for a lower electronic state, with the net spin free. The atoms were held in that search, so it can miss a state that is lower only once they have moved. For the states that count it found none more than 0.03 eV lower.", "At a charge of 0 the defect was also relaxed from the structure and spin that it has in DD-RSH-CAM, which gave no clearly lower state that it holds tightly. At a charge of −1 the defect was also relaxed from the structure and spin that it has in DD-RSH-CAM, which gave no clearly lower state that it holds tightly. At a charge of −2 the defect was also relaxed from the structure and spin that it has in DD-RSH-CAM, which gave the state that counts, whose gain on relaxing is from there.", "With r²SCAN, VASP also relaxed the states that are stable or nearly so in a larger supercell, of 252 atoms whose images lie 14.5 Å apart, and corrected them likewise. That changed their energies by +0.02 eV at +3, −0.04 eV at +2, −0.13 eV at +1, −0.05 eV at 0, +0.01 eV at −1 and −0.02 eV at −2. HSE06 wasn't run in that cell, and its energies at those charges are given the same changes. Any other charge takes the change of the nearest one that was repeated without a trapped carrier. Where its own hole is spread and not trapped, that state takes the change of the one without it.", "As the Fermi level rises through the gap, the defect's charge seems to go from +3 to +2, then +1, then −2. (+3/+2) isn't settled, and came out 0.78 eV above the valence-band top and 5.68 eV below the conduction-band bottom. (+2/+1) lies 0.84 eV above the valence-band top and 5.62 eV below the conduction-band bottom. (+1/−2) lies 1.98 eV above the valence-band top and 4.48 eV below the conduction-band bottom. It takes more than one electron at once (negative U), and there the charge 0 lies 0.70 eV higher and −1 lies 0.23 eV higher.", "Counting from the valence-band top, the study from r²SCAN's energies, in HSE06's gap of 6.45 eV on r²SCAN's structure, has (+3/+2) at 0.70 eV; (+2/+1) at 0.88 eV; (+1/−1) at 1.84 eV; (−1/−2) at 2.17 eV. Not all of that study's levels are settled.", "At a charge of −2, it has 4 O at 2.00 Å, where Si had 4 O at 1.62 Å. At a charge of +1, with one unpaired electron and 91% of the atoms' spin on two O, it has 4 O at 1.98 to 2.33 Å, where Si had 4 O at 1.62 Å (of which 2 O are now 2.51 to 2.77 Å away), and lies 1.4 Å off the site, and one O atom has moved 1.4 Å off its site, and two O have formed a bond of 1.30 Å. At a charge of +2, it has 4 O at 2.02 to 2.21 Å, where Si had 4 O at 1.62 Å (of which 2 O are now 2.59 to 2.86 Å away), and lies 1.7 Å off the site, and one O atom has moved 1.5 Å off its site, and two O have formed a bond of 1.35 Å. At a charge of +3, with one unpaired electron and 87% of the atoms' spin on three O, it has 4 O at 2.03 to 2.17 Å, where Si had 4 O at 1.62 Å (of which 2 O are now 2.78 to 2.93 Å away), and lies 1.8 Å off the site, and one O atom has moved 1.4 Å off its site, and two O have formed a bond of 1.28 Å.", "The defect's own relaxation in HSE06 gained 0.19 eV at +3, 0.14 eV at +2, 0.11 eV at +1, 0.07 eV at 0, 0.02 eV at −1 and 0.02 eV at −2.", "The following capture's numbers are only for information, and aren't settled, since one of its two states isn't counted as stable. At a charge of −1 the defect can capture an electron from the conduction-band bottom, which frees 4.71 eV. The atoms then move, by 6.1 amu^½ Å in mass-weighted distance, and give 0.73 eV to phonons, so the emission peaks at 3.97 eV. Of that relaxation, 0.32 eV is the correction for the cell's size, mostly for the ions' polarisation beyond it. The motion and its forces are only those within the cell. By the forces that set off that motion, the phonons' mean energy is 79 meV, and so the Huang–Rhys factor is 9.3. That makes the band 0.57 eV wide at half its height in the cold, and 0.59 eV at 300 K. The two states' parabolas cross 5.4 eV up, which is the classical barrier to capture without light. Any error in HSE06's gap passes into these energies. This capture is at the level (−1/−2), 1.75 eV above the valence-band top and 4.71 eV below the conduction-band bottom. That isn't among the levels above, since the state at a charge of −1 misses being stable by 0.23 eV where it comes nearest. In that state, with one unpaired electron and 83% of the atoms' spin on four O and one Cd, it has 4 O at 1.92 to 2.11 Å, where Si had 4 O at 1.62 Å, and lies 0.5 Å off the site.", "The search stops at a charge of +3, though the defect may have more electrons to lose. So a level may be missing where the Fermi level is low. Runs beyond it were made, but some didn't settle or moved atoms too far out for this cell.", "HSE06 often makes so wide a gap too narrow, by a few tenths of an eV or, in the widest, by over 2 eV, so levels may lie further from one edge or both than is given, and one just inside the true gap may be missed.", "The search can miss holes that are trapped on separate anions, and the hybrid was given a further start for them only where its notes say so, on one choice of atoms. So a state with several holes may lie lower than any here, by some tenths of an eV or more, which would move or add levels on the valence band's side.", "At a charge of +2, some of the holes are in a bond between the host's own O atoms. In HSE06 the lowest such bond that we found in the perfect crystal, calculated likewise, has its own level (+2/0) 0.01 eV below the valence-band top. To move two of the defect's holes into one far away would cost 3.54 eV at +2. The perfect crystal wasn't tried with several such bonds, which may attract each other, so a level at which a second one forms may still be the host's.", "This Cd has no valence electron left to give once the defect's charge is −2, so at +2 the further holes are on the host's atoms."], "on DD-RSH-CAM": ["Our DFT code then relaxed the perfect cell and ten of the defect's structures in DD-RSH-CAM, on the same lattice. The perfect cell's atoms moved by up to 0.01 Å, which gained 0.12 eV, and the defect's structures were given the same moves beforehand. The valence-band top and the gap of 8.00 eV are DD-RSH-CAM's by our DFT code for the crystal's own cell, whose atoms were relaxed likewise, but on a k-mesh and with its symmetry kept. That narrowed the gap by 0.01 eV. DD-RSH-CAM's share of exact exchange falls from 100% at short range to 26% at long range, which is the inverse of the crystal's electronic permittivity, and is half way between at 0.3 Å. Where a band edge is made of d levels whose shell isn't full, DD-RSH-CAM's gap can be far too wide: by 1 to 3 eV in the monoxides from MnO to NiO (Liu et al., 2020, J. Phys.: Condens. Matter 32, 015502). In our tests it is 0.7 eV too wide in TiO₂, whose shell is empty, and in LiCoO₂, whose cobalt has no moment, it is 6.5 eV where HSE06 gives 4.2.", "A charge of +3 isn't counted, since in r²SCAN the last carrier at +3 lies on the host, and is repelled by the defect.", "At each structure's end our DFT code searched for a lower electronic state, with the net spin free. The atoms were held in that search, so it can miss a state that is lower only once they have moved. For the states that count it found none more than 0.03 eV lower.", "At a charge of −1 the defect was also relaxed from the structure and spin that it has in HSE06, which gave no clearly lower state that it holds tightly. At a charge of −2 the defect was also relaxed from the structure and spin that it has in HSE06, which gave no clearly lower state that it holds tightly.", "With r²SCAN, VASP also relaxed the states that are stable or nearly so in a larger supercell, of 252 atoms whose images lie 14.5 Å apart, and corrected them likewise. That changed their energies by +0.02 eV at +3, −0.04 eV at +2, −0.13 eV at +1, −0.05 eV at 0, +0.01 eV at −1 and −0.02 eV at −2. DD-RSH-CAM wasn't run in that cell, and its energies at those charges are given the same changes. Any other charge takes the change of the nearest one that was repeated without a trapped carrier. Where its own hole is spread and not trapped, that state takes the change of the one without it.", "As the Fermi level rises through the gap, the defect's charge seems to go from +3 to +1, then −2. (+3/+1) isn't settled, and came out 1.70 eV above the valence-band top and 6.30 eV below the conduction-band bottom. It takes more than one electron at once (negative U), and there the charge +2 lies 0.10 eV higher. (+1/−2) lies 2.95 eV above the valence-band top and 5.05 eV below the conduction-band bottom. It takes more than one electron at once (negative U), and there the charge 0 lies 0.32 eV higher and −1 lies 0.28 eV higher.", "Counting from the valence-band top, the study from r²SCAN's energies, in HSE06's gap of 6.4 eV, has (+3/+2) at 0.70 eV; (+2/+1) at 0.88 eV; (+1/−1) at 1.84 eV; (−1/−2) at 2.17 eV. That puts (+3/+2) 5.74 eV, (+2/+1) 5.57 eV, (+1/−1) 4.61 eV and (−1/−2) 4.28 eV below HSE06's conduction-band bottom. Not all of that study's levels are settled.", "At a charge of −2, it has 4 O at 2.01 Å, where Si had 4 O at 1.62 Å. At a charge of +1, with one unpaired electron and 94% of the atoms' spin on two O, it has 4 O at 1.97 to 2.32 Å, where Si had 4 O at 1.62 Å (of which 2 O are now 2.49 to 2.77 Å away), and lies 1.4 Å off the site, and one O atom has moved 1.4 Å off its site, and two O have formed a bond of 1.29 Å. At a charge of +3, with one unpaired electron and 93% of the atoms' spin on three O, it has 4 O at 2.01 to 2.15 Å, where Si had 4 O at 1.62 Å (of which 2 O are now 2.78 to 2.91 Å away), and lies 1.8 Å off the site, and one O atom has moved 1.4 Å off its site, and two O have formed a bond of 1.26 Å.", "The defect's own relaxation in DD-RSH-CAM gained 0.40 eV at +3, 0.30 eV at +2, 0.23 eV at +1, 0.54 eV at 0, 0.48 eV at −1 and 0.21 eV at −2.", "The following capture's numbers are only for information, and aren't settled, since one of its two states isn't counted as stable. At a charge of +1 the defect can capture an electron from the conduction-band bottom, which frees 4.73 eV. The atoms then rearrange, by 7.8 amu^½ Å in mass-weighted distance, and give 3.79 eV to phonons, so the emission peaks at 0.94 eV. Of that relaxation, 0.31 eV is the correction for the cell's size, mostly for the ions' polarisation beyond it. The motion and its forces are only those within the cell. An atom moves by 1.5 Å or more, even to the nearest copy of the final structure. Any error in DD-RSH-CAM's gap passes into these energies. So this capture's relaxation may include a step from one well to another, which one pair of parabolas doesn't describe, and no phonon energy, Huang–Rhys factor, barrier or width is given. This capture is at the level (+1/0), 3.27 eV above the valence-band top and 4.73 eV below the conduction-band bottom. That isn't among the levels above, since the state at a charge of 0 misses being stable by 0.32 eV where it comes nearest. In that state, with two unpaired electrons and 90% of the atoms' spin on two O, it has 4 O at 1.96 to 2.37 Å, where Si had 4 O at 1.62 Å, and lies 1.0 Å off the site.", "The search stops at a charge of +3, though the defect may have more electrons to lose. So a level may be missing where the Fermi level is low. Runs beyond it were made, but some didn't settle or moved atoms too far out for this cell.", "The search can miss holes that are trapped on separate anions, and the hybrid was given a further start for them only where its notes say so, on one choice of atoms. So a state with several holes may lie lower than any here, by some tenths of an eV or more, which would move or add levels on the valence band's side."]}, "run_times": ["HSE06 single point, with a search for lower states, in our DFT code, 2 runs (96 atoms): 251 to 385 s each on 8 vCPUs (AMD EPYC).", "HSE06 relaxation, with a search for lower states, in our DFT code, 12 runs (96 atoms): 219 to 6,851 s each on 8 vCPUs (AMD EPYC, Intel Xeon).", "HSE06 band edges of the host in our DFT code (12 atoms): 14 s on 16 vCPUs (AMD EPYC).", "HSE06 relaxation of the host's own cell in our DFT code (12 atoms): 37 s on 8 vCPUs (Intel Xeon).", "HSE06 band edges of the host in our DFT code (12 atoms): 145 s on 8 vCPUs (Intel Xeon).", "DD-RSH-CAM single point, with a search for lower states, in our DFT code, 2 runs (96 atoms): 680 to 1,130 s each on 8 vCPUs (AMD EPYC).", "DD-RSH-CAM relaxation, with a search for lower states, in our DFT code, 12 runs (96 atoms): 500 to 27,416 s each on 8 vCPUs (AMD EPYC, Intel Xeon).", "DD-RSH-CAM band edges of the host in our DFT code (12 atoms): 18 s on 16 vCPUs (AMD EPYC).", "DD-RSH-CAM relaxation of the host's own cell in our DFT code (12 atoms): 68 s on 8 vCPUs (AMD EPYC).", "DD-RSH-CAM band edges of the host in our DFT code (12 atoms): 216 s on 8 vCPUs (Intel Xeon).", "HSE06 single point of a reference in our DFT code, 2 runs (2 atoms): 11 to 36 s each on 8 vCPUs (AMD EPYC).", "r²SCAN single point, with a search for lower states, in our DFT code, 6 runs (96 atoms): 43 to 164 s each on 8 vCPUs (AMD EPYC, Intel Xeon).", "r²SCAN single point of a reference in our DFT code, 2 runs (2 atoms): 3 s each on 8 vCPUs (AMD EPYC).", "G₀W₀ of the host in our DFT code (12 atoms): 8 s on 16 vCPUs (AMD EPYC).", "G₀W₀ of a doped supercell in our DFT code, 2 runs (96 atoms): 69 to 108 s each on 16 vCPUs (AMD EPYC)."]}